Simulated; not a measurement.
{"material": "amorphous ZrO₂ on InGaAs₂", "family": "amorphous insulators on silicon, germanium and other cubic channels", "design": {"channel": "InGaAs2", "host": "Zr", "guest": null, "share": 0.4, "nitrogen": 0}, "what": "one periodic stack of amorphous ZrO₂ and InGaAs₂(001), with two interfaces", "formula": "Ga24In24Zr46As40O104", "method": "A stack is periodic, with two abrupt interfaces on InGaAs₂(001), and has no native oxide, interlayer, hydrogen or fixed charge. Both of the channel's faces end in Ga and In. The insulator has just enough extra anions to take the electrons of the faces' cut bonds. The channel is an unstrained, ordered cell of eight atoms, and not a random alloy. The insulator was melted and quenched between the faces by the learned potential PET-MAD, with every mass set to 25 u, under restraints that keep the channel whole, its back bonds free of anions, the anions apart and the film unpolarised. Then r²SCAN relaxed it for up to about eight steps at one k-point, with the channel's inner planes held, and lined up the two sides by the potentials at their atoms. The insulator's edges are medians over 6 cells of the glass alone, which PET-MAD quenched and r²SCAN relaxed. They are from PBE0 with 1/ε∞ of exact exchange, in one snapshot of PET-MAD's zero-point and 300 K vibrations. The channel's edges are HSE06's at r²SCAN's lattice, with the valence edge raised as spin–orbit coupling raises r²SCAN's. The code is our DFT code, but for the channel's lattice and spin–orbit shift and the glass's ε∞, which are VASP's.", "check_against_measurements": {"summary": "This method failed its check, against internal photoemission from one group on 12 channels and photoemission from seven groups on silicon. Between channels, a change in the insulator's conduction edge over the channel's valence edge was 0.68 eV off (root mean square), where 0.5 was allowed and predicting no change gives 0.70. A change of insulator was 0.69 eV off for electrons, against 0.64, and 0.87 for holes, against 0.92. Without silica, both were about twice as far off as predicting no change. Against internal photoemission, the conduction edges of insulators other than silica lay 0.5 eV too low on silicon, on average, and 0.5 eV too high on germanium. Barriers for holes were 0.7 eV too high on average, and Al₂O₃'s and HfO₂'s on silicon 0.9 to 2.3 eV too high. Nine of the alloy channels weren't compared, SiGe among them. The channel's gap, which the barrier for electrons subtracts, is unchecked, as are the density, the permittivity and the bonds.", "properties": {}}, "caveats": ["The potential feels no long-range field, and it sets where the ions near the interface end up, and so the interface's dipole. Melting eight pairs again in r²SCAN moved their mean barriers by up to 0.7 eV, and the standard errors leave that out.", "A stack has a gap if r²SCAN gives it over 0.3 eV at its one k-point. The others are averaged in, and the mean is unsound if they are the majority.", "By our own rule, a cell is partly crystallised if its cations' strongest Bragg peak is over half a perfect crystal's. Glassy ones have 0.15 to 0.4 of it, and some lie between.", "The hybrid's gaps of these glasses can miss those of real films by about 2 eV either way. Silica's is 9.9 eV against a measured 8.9 (Afanas'ev and Stesmans, 2000)."], "this_stack": {"electron_barrier_ev": 2.176, "hole_barrier_ev": 2.751, "r2scan_gap_at_one_k_point_ev": 1.481}, "mean_of_all_stacks": {"electron_barrier_ev": 2.335, "hole_barrier_ev": 2.592, "percent_with_a_gap": 100.0}, "partly_crystallised": false, "strongest_bragg_peak_of_the_cations": 0.384, "mean_atom_of_the_channel_faces": {"bonds_to_insulator_anions": 2.25, "bonds_to_insulator_cations": 0.125, "bonds_along_the_face": 0.0, "share_with_under_four_bonds": 0.0}, "largest_force_left_ev_angstrom": 0.37, "quench_ps": 13.8, "structure_from_learned_potential": {"lattice_angstrom": [[11.782, 0.0, 0.0], [0.0, 11.782, 0.0], [0.0, 0.0, 31.247]], "sites_fractional": [["Ga", 0.0022, 0.9831, 0.4766], ["In", 0.2058, 0.2271, 0.4702], ["Ga", 0.0337, 0.5952, 0.492], ["In", 0.2763, 0.7938, 0.4704], ["Ga", 0.4905, 0.997, 0.4719], ["In", 0.7221, 0.2089, 0.4661], ["Ga", 0.4992, 0.5106, 0.4712], ["In", 0.7156, 0.7218, 0.4689], ["As", 0.0907, 0.3757, 0.4279], ["As", 0.3785, 0.1303, 0.4274], ["As", 0.1176, 0.8831, 0.422], ["As", 0.3789, 0.6305, 0.4253], ["As", 0.6138, 0.3736, 0.427], ["As", 0.8854, 0.1086, 0.4264], ["As", 0.6033, 0.8695, 0.4238], ["As", 0.8939, 0.6284, 0.4321], ["Ga", 0.0014, 0.2468, 0.3779], ["In", 0.2536, 0.0071, 0.3761], ["Ga", 0.0019, 0.7512, 0.3782], ["In", 0.2399, 0.4885, 0.3804], ["Ga", 0.4969, 0.2511, 0.378], ["In", 0.7463, 0.993, 0.3776], ["Ga", 0.4939, 0.7454, 0.3758], ["In", 0.7551, 0.4965, 0.3799], ["As", 0.1151, 0.125, 0.3299], ["As", 0.385, 0.375, 0.3299], ["As", 0.1151, 0.625, 0.3299], ["As", 0.385, 0.875, 0.3299], ["As", 0.6151, 0.125, 0.3299], ["As", 0.885, 0.375, 0.3299], ["As", 0.6151, 0.625, 0.3299], ["As", 0.885, 0.875, 0.3299], ["Ga", 0.0, 0.0, 0.2828], ["In", 0.25, 0.25, 0.2828], ["Ga", 0.0, 0.5, 0.2828], ["In", 0.25, 0.75, 0.2828], ["Ga", 0.5, 0.0, 0.2828], ["In", 0.75, 0.25, 0.2828], ["Ga", 0.5, 0.5, 0.2828], ["In", 0.75, 0.75, 0.2828], ["As", 0.1151, 0.375, 0.2357], ["As", 0.385, 0.125, 0.2357], ["As", 0.1151, 0.875, 0.2357], ["As", 0.385, 0.625, 0.2357], ["As", 0.6151, 0.375, 0.2357], ["As", 0.885, 0.125, 0.2357], ["As", 0.6151, 0.875, 0.2357], ["As", 0.885, 0.625, 0.2357], ["Ga", 0.0, 0.25, 0.1885], ["In", 0.25, 0.0, 0.1885], ["Ga", 0.0, 0.75, 0.1885], ["In", 0.25, 0.5, 0.1885], ["Ga", 0.5, 0.25, 0.1885], ["In", 0.75, 0.0, 0.1885], ["Ga", 0.5, 0.75, 0.1885], ["In", 0.75, 0.5, 0.1885], ["As", 0.1151, 0.125, 0.1414], ["As", 0.385, 0.375, 0.1414], ["As", 0.1151, 0.625, 0.1414], ["As", 0.385, 0.875, 0.1414], ["As", 0.6151, 0.125, 0.1414], ["As", 0.885, 0.375, 0.1414], ["As", 0.6151, 0.625, 0.1414], ["As", 0.885, 0.875, 0.1414], ["Ga", 0.9946, 0.0006, 0.0909], ["In", 0.2476, 0.2545, 0.095], ["Ga", 0.0051, 0.4981, 0.0957], ["In", 0.2478, 0.7573, 0.089], ["Ga", 0.4979, 0.9988, 0.0936], ["In", 0.7518, 0.2499, 0.0923], ["Ga", 0.5031, 0.5032, 0.0939], ["In", 0.7505, 0.753, 0.0923], ["As", 0.1273, 0.3896, 0.0459], ["As", 0.3809, 0.1299, 0.0493], ["As", 0.0983, 0.8754, 0.0395], ["As", 0.4029, 0.6306, 0.0439], ["As", 0.6249, 0.3876, 0.0458], ["As", 0.8823, 0.1313, 0.0401], ["As", 0.6189, 0.8814, 0.0438], ["As", 0.8874, 0.6132, 0.0485], ["Ga", 0.0009, 0.2769, 0.9999], ["In", 0.2148, 0.0404, 0.0034], ["Ga", 0.0138, 0.6923, 0.9944], ["In", 0.2757, 0.5025, 0.9963], ["Ga", 0.4974, 0.2634, 0.0066], ["In", 0.7141, 0.0344, 0.9922], ["Ga", 0.5453, 0.7274, 0.9946], ["In", 0.7734, 0.4884, 0.9924], ["O", 0.9908, 0.1173, 0.8927], ["O", 0.5333, 0.3976, 0.7533], ["Zr", 0.1923, 0.3327, 0.7682], ["O", 0.3161, 0.9775, 0.9571], ["Zr", 0.3693, 0.3504, 0.556], ["O", 0.3933, 0.9042, 0.5059], ["O", 0.4403, 0.733, 0.5817], ["O", 0.0926, 0.8265, 0.8961], ["O", 0.1839, 0.817, 0.6532], ["O", 0.056, 0.6859, 0.6998], ["O", 0.9265, 0.6451, 0.9458], ["O", 0.7695, 0.2142, 0.5293], ["Zr", 0.3691, 0.1656, 0.8462], ["O", 0.2928, 0.2735, 0.8925], ["O", 0.6098, 0.5335, 0.6815], ["O", 0.764, 0.499, 0.9224], ["O", 0.4204, 0.9133, 0.6474], ["O", 0.5734, 0.3249, 0.919], ["Zr", 0.4702, 0.465, 0.8083], ["O", 0.6661, 0.0545, 0.6667], ["Zr", 0.6927, 0.158, 0.798], ["O", 0.9393, 0.38, 0.5765], ["Zr", 0.8129, 0.8778, 0.5722], ["O", 0.6919, 0.0224, 0.8457], ["O", 0.3102, 0.5326, 0.9313], ["O", 0.971, 0.9394, 0.8306], ["Zr", 0.331, 0.5966, 0.6044], ["Zr", 0.7245, 0.6588, 0.8159], ["O", 0.5208, 0.1195, 0.8078], ["O", 0.0612, 0.2275, 0.7881], ["Zr", 0.7099, 0.4537, 0.7342], ["Zr", 0.6085, 0.4058, 0.6321], ["O", 0.6784, 0.5615, 0.6047], ["O", 0.8429, 0.7765, 0.6874], ["O", 0.1558, 0.2505, 0.6428], ["O", 0.0597, 0.4903, 0.6453], ["O", 0.1956, 0.9082, 0.5558], ["Zr", 0.9943, 0.0584, 0.776], ["O", 0.6013, 0.1736, 0.9775], ["Zr", 0.0782, 0.783, 0.5588], ["O", 0.6828, 0.6705, 0.9739], ["O", 0.1103, 0.0842, 0.4981], ["O", 0.3545, 0.9763, 0.8207], ["Zr", 0.5443, 0.9492, 0.8176], ["O", 0.4695, 0.0813, 0.8899], ["Zr", 0.7971, 0.8542, 0.7448], ["O", 0.5979, 0.0949, 0.4963], ["O", 0.7573, 0.0223, 0.7545], ["Zr", 0.1801, 0.5831, 0.8141], ["O", 0.5244, 0.9983, 0.5716], ["O", 0.6694, 0.4853, 0.8151], ["O", 0.3038, 0.1957, 0.7847], ["Zr", 0.6054, 0.6734, 0.5664], ["Zr", 0.2488, 0.7142, 0.7046], ["O", 0.1288, 0.7236, 0.4994], ["Zr", 0.9512, 0.4786, 0.9059], ["O", 0.3992, 0.0883, 0.7043], ["O", 0.7775, 0.086, 0.9276], ["O", 0.4713, 0.7474, 0.9415], ["Zr", 0.199, 0.683, 0.91], ["Zr", 0.5354, 0.9721, 0.6903], ["O", 0.9495, 0.8969, 0.5248], ["O", 0.508, 0.8503, 0.8655], ["O", 0.7054, 0.3362, 0.686], ["Zr", 0.4422, 0.9243, 0.9243], ["O", 0.2871, 0.0465, 0.6052], ["O", 0.0146, 0.1387, 0.5852], ["O", 0.8454, 0.8459, 0.8933], ["O", 0.4587, 0.3234, 0.8445], ["O", 0.2483, 0.2287, 0.5377], ["O", 0.1533, 0.6527, 0.9726], ["Zr", 0.972, 0.7663, 0.8502], ["O", 0.5961, 0.6057, 0.5039], ["O", 0.4923, 0.246, 0.5658], ["Zr", 0.4622, 0.6861, 0.8769], ["O", 0.3081, 0.8132, 0.8879], ["Zr", 0.0356, 0.1525, 0.6683], ["Zr", 0.6209, 0.1464, 0.912], ["Zr", 0.3019, 0.0253, 0.7595], ["Zr", 0.1921, 0.9178, 0.8504], ["Zr", 0.2482, 0.9814, 0.6659], ["O", 0.8297, 0.5454, 0.6795], ["O", 0.6043, 0.1725, 0.7344], ["O", 0.6958, 0.777, 0.6113], ["Zr", 0.6785, 0.4085, 0.8756], ["O", 0.0767, 0.4436, 0.8024], ["O", 0.1107, 0.4752, 0.5156], ["O", 0.4648, 0.4899, 0.5903], ["O", 0.069, 0.9944, 0.6502], ["O", 0.51, 0.5113, 0.8776], ["O", 0.873, 0.1429, 0.8161], ["O", 0.9604, 0.9196, 0.731], ["Zr", 0.773, 0.6996, 0.9188], ["O", 0.4848, 0.9153, 0.7542], ["O", 0.4177, 0.7034, 0.7086], ["O", 0.7131, 0.784, 0.5315], ["O", 0.9721, 0.6332, 0.5489], ["O", 0.1166, 0.1817, 0.9726], ["O", 0.9207, 0.3874, 0.9673], ["O", 0.6875, 0.633, 0.7488], ["Zr", 0.0603, 0.4984, 0.5755], ["Zr", 0.9846, 0.5309, 0.7029], ["O", 0.2169, 0.0796, 0.8725], ["Zr", 0.7604, 0.1695, 0.6994], ["O", 0.8834, 0.4703, 0.7557], ["O", 0.4777, 0.3188, 0.6579], ["O", 0.496, 0.6475, 0.8059], ["Zr", 0.4621, 0.2624, 0.7155], ["O", 0.3997, 0.427, 0.5031], ["O", 0.182, 0.6548, 0.5823], ["Zr", 0.0045, 0.836, 0.6724], ["O", 0.0704, 0.3623, 0.9017], ["O", 0.6562, 0.8197, 0.7932], ["O", 0.7665, 0.0326, 0.5795], ["O", 0.7706, 0.2934, 0.7669], ["O", 0.6472, 0.684, 0.8739], ["Zr", 0.5351, 0.7354, 0.7487], ["O", 0.1521, 0.9975, 0.7914], ["O", 0.092, 0.3916, 0.7166], ["O", 0.3019, 0.338, 0.7154], ["O", 0.6906, 0.2431, 0.8584], ["O", 0.9323, 0.1507, 0.7227], ["O", 0.301, 0.4462, 0.7981], ["O", 0.8744, 0.1976, 0.6482], ["O", 0.8663, 0.3945, 0.8567], ["O", 0.2126, 0.6216, 0.7545], ["O", 0.6356, 0.8188, 0.7025], ["O", 0.2692, 0.885, 0.7231], ["O", 0.9522, 0.8211, 0.608], ["Zr", 0.1256, 0.2035, 0.908], ["Zr", 0.2051, 0.3991, 0.664], ["O", 0.1272, 0.757, 0.8188], ["O", 0.8652, 0.7519, 0.7927], ["O", 0.3054, 0.6161, 0.857], ["Zr", 0.8658, 0.2349, 0.5832], ["Zr", 0.4074, 0.3912, 0.9118], ["O", 0.8566, 0.6311, 0.862], ["Zr", 0.9247, 0.3375, 0.7996], ["Zr", 0.7138, 0.6674, 0.6636], ["Zr", 0.1591, 0.0899, 0.5617], ["O", 0.173, 0.0918, 0.7118], ["O", 0.0751, 0.599, 0.8763], ["O", 0.284, 0.5707, 0.6636], ["O", 0.6946, 0.2769, 0.6024], ["Zr", 0.8593, 0.0256, 0.8732], ["O", 0.5942, 0.9692, 0.9444], ["O", 0.2444, 0.4371, 0.5952], ["Zr", 0.3894, 0.9143, 0.5783], ["Zr", 0.6237, 0.1383, 0.561], ["O", 0.3957, 0.3532, 0.9759]]}, "structure_after_r2scan": {"lattice_angstrom": [[11.782, 0.0, 0.0], [0.0, 11.782, 0.0], [0.0, 0.0, 31.247]], "sites_fractional": [["Ga", 0.0037, 0.9843, 0.4766], ["In", 0.207, 0.2247, 0.4693], ["Ga", 0.0287, 0.6011, 0.494], ["In", 0.2743, 0.796, 0.4712], ["Ga", 0.4913, 0.9954, 0.4733], ["In", 0.7198, 0.2096, 0.4682], ["Ga", 0.5013, 0.514, 0.4716], ["In", 0.7156, 0.7247, 0.4683], ["As", 0.0913, 0.3758, 0.4286], ["As", 0.3811, 0.1309, 0.4279], ["As", 0.1175, 0.8827, 0.4217], ["As", 0.3787, 0.6331, 0.4259], ["As", 0.6128, 0.3736, 0.4277], ["As", 0.8859, 0.1135, 0.4279], ["As", 0.6034, 0.8712, 0.4234], ["As", 0.8941, 0.6319, 0.4326], ["Ga", 0.0028, 0.2489, 0.3779], ["In", 0.2548, 0.008, 0.3764], ["Ga", 0.0025, 0.7519, 0.3779], ["In", 0.2404, 0.4891, 0.3813], ["Ga", 0.4975, 0.2515, 0.3779], ["In", 0.7489, 0.9959, 0.3782], ["Ga", 0.494, 0.7462, 0.376], ["In", 0.7551, 0.4971, 0.3807], ["As", 0.1151, 0.125, 0.3299], ["As", 0.385, 0.375, 0.3299], ["As", 0.1151, 0.625, 0.3299], ["As", 0.385, 0.875, 0.3299], ["As", 0.6151, 0.125, 0.3299], ["As", 0.885, 0.375, 0.3299], ["As", 0.6151, 0.625, 0.3299], ["As", 0.885, 0.875, 0.3299], ["Ga", 0.0, 0.0, 0.2828], ["In", 0.25, 0.25, 0.2828], ["Ga", 0.0, 0.5, 0.2828], ["In", 0.25, 0.75, 0.2828], ["Ga", 0.5, 0.0, 0.2828], ["In", 0.75, 0.25, 0.2828], ["Ga", 0.5, 0.5, 0.2828], ["In", 0.75, 0.75, 0.2828], ["As", 0.1151, 0.375, 0.2357], ["As", 0.385, 0.125, 0.2357], ["As", 0.1151, 0.875, 0.2357], ["As", 0.385, 0.625, 0.2357], ["As", 0.6151, 0.375, 0.2357], ["As", 0.885, 0.125, 0.2357], ["As", 0.6151, 0.875, 0.2357], ["As", 0.885, 0.625, 0.2357], ["Ga", 0.0, 0.25, 0.1885], ["In", 0.25, 0.0, 0.1885], ["Ga", 0.0, 0.75, 0.1885], ["In", 0.25, 0.5, 0.1885], ["Ga", 0.5, 0.25, 0.1885], ["In", 0.75, 0.0, 0.1885], ["Ga", 0.5, 0.75, 0.1885], ["In", 0.75, 0.5, 0.1885], ["As", 0.1151, 0.125, 0.1414], ["As", 0.385, 0.375, 0.1414], ["As", 0.1151, 0.625, 0.1414], ["As", 0.385, 0.875, 0.1414], ["As", 0.6151, 0.125, 0.1414], ["As", 0.885, 0.375, 0.1414], ["As", 0.6151, 0.625, 0.1414], ["As", 0.885, 0.875, 0.1414], ["Ga", 0.9951, 0.9997, 0.0907], ["In", 0.2487, 0.2531, 0.0948], ["Ga", 0.0055, 0.4974, 0.0953], ["In", 0.2468, 0.7573, 0.0894], ["Ga", 0.4983, 0.9981, 0.0936], ["In", 0.7519, 0.2495, 0.0926], ["Ga", 0.502, 0.5032, 0.0941], ["In", 0.7508, 0.7522, 0.0927], ["As", 0.1278, 0.3887, 0.0457], ["As", 0.3809, 0.1269, 0.0486], ["As", 0.0966, 0.8713, 0.0391], ["As", 0.4021, 0.6318, 0.0445], ["As", 0.6233, 0.387, 0.0466], ["As", 0.8822, 0.1298, 0.0404], ["As", 0.6185, 0.8794, 0.0441], ["As", 0.8858, 0.6113, 0.0484], ["Ga", 0.0001, 0.275, 0.0007], ["In", 0.2143, 0.0363, 0.0035], ["Ga", 0.0118, 0.685, 0.9932], ["In", 0.2758, 0.5038, 0.9965], ["Ga", 0.4955, 0.2639, 0.0069], ["In", 0.7119, 0.0353, 0.9936], ["Ga", 0.5463, 0.7242, 0.9954], ["In", 0.7718, 0.4849, 0.9929], ["O", 0.9915, 0.0975, 0.8936], ["O", 0.5233, 0.3975, 0.7545], ["Zr", 0.1844, 0.3188, 0.7664], ["O", 0.309, 0.9737, 0.9549], ["Zr", 0.3651, 0.3542, 0.5562], ["O", 0.3929, 0.9036, 0.507], ["O", 0.441, 0.7327, 0.5817], ["O", 0.089, 0.8162, 0.8934], ["O", 0.171, 0.8272, 0.6528], ["O", 0.0365, 0.703, 0.6967], ["O", 0.9251, 0.6345, 0.945], ["O", 0.76, 0.2262, 0.5317], ["Zr", 0.3638, 0.1604, 0.8475], ["O", 0.2882, 0.2652, 0.895], ["O", 0.6103, 0.5314, 0.6827], ["O", 0.7596, 0.491, 0.9227], ["O", 0.4072, 0.9076, 0.6482], ["O", 0.5656, 0.3206, 0.9189], ["Zr", 0.4576, 0.4656, 0.8089], ["O", 0.6578, 0.0499, 0.6688], ["Zr", 0.6848, 0.1543, 0.7987], ["O", 0.9374, 0.3827, 0.5821], ["Zr", 0.8122, 0.8853, 0.5705], ["O", 0.6837, 0.0181, 0.848], ["O", 0.3108, 0.5336, 0.93], ["O", 0.9551, 0.9303, 0.8285], ["Zr", 0.3293, 0.5995, 0.6043], ["Zr", 0.7125, 0.6551, 0.8168], ["O", 0.5135, 0.1147, 0.8077], ["O", 0.0583, 0.2165, 0.7925], ["Zr", 0.7035, 0.4528, 0.7373], ["Zr", 0.604, 0.4057, 0.6338], ["O", 0.6704, 0.5641, 0.6057], ["O", 0.825, 0.7991, 0.6871], ["O", 0.1524, 0.2487, 0.64], ["O", 0.0626, 0.4954, 0.6503], ["O", 0.1952, 0.9114, 0.5558], ["Zr", 0.9906, 0.0532, 0.7797], ["O", 0.601, 0.1749, 0.9782], ["Zr", 0.0776, 0.7876, 0.5603], ["O", 0.6835, 0.6653, 0.975], ["O", 0.119, 0.0797, 0.4964], ["O", 0.352, 0.9686, 0.8219], ["Zr", 0.5398, 0.9446, 0.8189], ["O", 0.4659, 0.0765, 0.89], ["Zr", 0.7929, 0.8553, 0.7474], ["O", 0.5978, 0.0937, 0.498], ["O", 0.7393, 0.0175, 0.7567], ["Zr", 0.169, 0.5712, 0.8105], ["O", 0.5159, 0.0024, 0.5743], ["O", 0.6632, 0.4821, 0.8153], ["O", 0.3013, 0.1907, 0.7853], ["Zr", 0.6076, 0.6808, 0.5659], ["Zr", 0.2216, 0.7134, 0.7044], ["O", 0.1273, 0.7259, 0.5009], ["Zr", 0.9451, 0.4686, 0.9056], ["O", 0.3887, 0.0825, 0.7049], ["O", 0.7735, 0.0836, 0.9283], ["O", 0.4716, 0.7444, 0.9428], ["Zr", 0.1937, 0.6687, 0.9074], ["Zr", 0.5254, 0.9648, 0.6898], ["O", 0.9488, 0.8991, 0.5243], ["O", 0.504, 0.8451, 0.8668], ["O", 0.7104, 0.3397, 0.6876], ["Zr", 0.4409, 0.9182, 0.9255], ["O", 0.2794, 0.0485, 0.6068], ["O", 0.0013, 0.1366, 0.5743], ["O", 0.8433, 0.8396, 0.8946], ["O", 0.4444, 0.3231, 0.8443], ["O", 0.2453, 0.2329, 0.5372], ["O", 0.1502, 0.6443, 0.9705], ["Zr", 0.9657, 0.7592, 0.8481], ["O", 0.5991, 0.6092, 0.504], ["O", 0.4874, 0.2496, 0.5659], ["Zr", 0.4569, 0.6797, 0.8778], ["O", 0.3054, 0.7983, 0.8883], ["Zr", 0.035, 0.1764, 0.6802], ["Zr", 0.6162, 0.1422, 0.9129], ["Zr", 0.2973, 0.0172, 0.7613], ["Zr", 0.1927, 0.91, 0.8523], ["Zr", 0.237, 0.9891, 0.6669], ["O", 0.8384, 0.5662, 0.6823], ["O", 0.5986, 0.1768, 0.7349], ["O", 0.7013, 0.7784, 0.6097], ["Zr", 0.6711, 0.4048, 0.8757], ["O", 0.0707, 0.4287, 0.801], ["O", 0.1019, 0.4791, 0.5181], ["O", 0.4568, 0.4816, 0.5953], ["O", 0.061, 0.0148, 0.6558], ["O", 0.5061, 0.5054, 0.8781], ["O", 0.8649, 0.1378, 0.8183], ["O", 0.9513, 0.9251, 0.7341], ["Zr", 0.7711, 0.6931, 0.9194], ["O", 0.4754, 0.911, 0.7541], ["O", 0.3777, 0.6878, 0.7292], ["O", 0.711, 0.7921, 0.53], ["O", 0.9675, 0.6394, 0.5512], ["O", 0.1129, 0.1771, 0.973], ["O", 0.9185, 0.3835, 0.9678], ["O", 0.6785, 0.6303, 0.75], ["Zr", 0.0548, 0.5034, 0.5778], ["Zr", 0.9896, 0.5348, 0.7083], ["O", 0.2152, 0.0719, 0.8727], ["Zr", 0.753, 0.1706, 0.6992], ["O", 0.8792, 0.4629, 0.7557], ["O", 0.4793, 0.3132, 0.6614], ["O", 0.501, 0.6449, 0.8092], ["Zr", 0.4538, 0.2589, 0.7183], ["O", 0.3998, 0.4381, 0.5053], ["O", 0.1785, 0.6589, 0.5839], ["Zr", 0.9907, 0.8535, 0.6717], ["O", 0.061, 0.3492, 0.9007], ["O", 0.648, 0.8163, 0.793], ["O", 0.7626, 0.0383, 0.58], ["O", 0.7582, 0.2938, 0.7706], ["O", 0.6419, 0.6791, 0.8765], ["Zr", 0.5234, 0.7321, 0.7495], ["O", 0.1486, 0.9864, 0.7943], ["O", 0.0756, 0.353, 0.7129], ["O", 0.2939, 0.3371, 0.714], ["O", 0.6801, 0.2391, 0.859], ["O", 0.9163, 0.1563, 0.7294], ["O", 0.2917, 0.4449, 0.7924], ["O", 0.8787, 0.1932, 0.6504], ["O", 0.8593, 0.3882, 0.8562], ["O", 0.152, 0.5887, 0.7448], ["O", 0.6064, 0.8022, 0.6974], ["O", 0.2522, 0.8849, 0.7231], ["O", 0.9499, 0.8339, 0.6074], ["Zr", 0.1214, 0.1934, 0.9087], ["Zr", 0.2013, 0.3954, 0.6627], ["O", 0.1217, 0.7441, 0.816], ["O", 0.8569, 0.7439, 0.7924], ["O", 0.3017, 0.6045, 0.8524], ["Zr", 0.863, 0.2351, 0.585], ["Zr", 0.4024, 0.3864, 0.9123], ["O", 0.8503, 0.6268, 0.8619], ["Zr", 0.9176, 0.3264, 0.7998], ["Zr", 0.7115, 0.6689, 0.6635], ["Zr", 0.155, 0.0961, 0.5611], ["O", 0.1649, 0.103, 0.7189], ["O", 0.0714, 0.584, 0.8732], ["O", 0.2825, 0.5849, 0.6632], ["O", 0.6889, 0.2724, 0.6064], ["Zr", 0.8529, 0.0171, 0.875], ["O", 0.5885, 0.9698, 0.9465], ["O", 0.2373, 0.4405, 0.596], ["Zr", 0.3819, 0.9153, 0.5793], ["Zr", 0.618, 0.1415, 0.5628], ["O", 0.3927, 0.3553, 0.9768]]}, "definitions": "The barrier for holes is the channel's valence edge less the insulator's, and that for electrons is the insulator's conduction edge less the channel's. By our own rule, the glass's valence edge passes over one filled level for every 20 anions, which in oxides usually puts it 0.2 to 0.7 eV under the highest, and with nitrogen can put it further. Its conduction edge passes over up to as many empty levels that are spread over fewer than ten atoms.", "run_times": ["r²SCAN and HSE06 on the channel's crystal in our DFT code (8 atoms): 279 s on 16 vCPUs (AMD EPYC).", "melt, quench and vibrations of the glass with PET-MAD, 6 runs (99 atoms): 888 to 1,535 s each on 4 vCPUs (AMD EPYC, Intel Xeon).", "r²SCAN relaxation of the glass in our DFT code, 6 runs (99 atoms): 70 to 394 s each on 16 vCPUs (AMD EPYC, Intel Xeon).", "levels of the glass in our DFT code, once with HSE06 and twice with dielectric-dependent PBE0, 6 runs (99 atoms): 195 to 486 s each on 16 vCPUs (AMD EPYC, Intel Xeon).", "melt and quench of the insulator on the channel with PET-MAD, 10 runs (238 atoms): 619 to 1,355 s each on 16 vCPUs (AMD EPYC, Intel Xeon).", "r²SCAN relaxation of the stack in our DFT code, 10 runs (238 atoms): 275 to 543 s each on 16 vCPUs (AMD EPYC, Intel Xeon)."]}